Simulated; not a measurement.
{"material": "amorphous Al₅₆Hf₃₉Ti₅ oxide", "nominal_atomic_percent": {"Al": 20.59, "Hf": 14.34, "O": 63.24, "Ti": 1.84}, "how_its_cells_were_made": "The learned potential PET-MAD-S 1.6 cooled 6 melts of about 99 atoms (starting temperature 3700 to 4300 K) at 82 to 94 K/ps, with its pressure corrected to DFT's, to 45% of their starting temperature, and then to 300 K in a few ps. VASP, in r²SCAN+rVV10 without spin, then relaxed each glass's atoms and volume at 0 K. Springs kept the hot anions from pairing. So fast a quench leaves more disorder than a real glass has, and the composition may really crystallise or unmix.", "cell": "Number 6 of 6. One cell's values scatter about the glass's.", "atoms_in_the_cell": {"Al": 20, "Hf": 14, "O": 62, "Ti": 2}, "structure": {"method": "A learned potential's quench, last relaxed in r²SCAN+rVV10 by our DFT code.", "cubic_cell_side_angstrom": 10.458, "positions_angstrom": {"Al": [[3.4, 3.16, 0.42], [0.45, 2.22, 7.21], [8.99, 3.35, 1.34], [2.45, 6.72, 8.56], [4.02, 9.71, 2.34], [8.45, 9.1, 0.36], [3.81, 0.57, 9.9], [3.04, 2.07, 3.62], [0.79, 4.16, 4.53], [10.28, 5.31, 6.91], [6.03, 9.95, 4.98], [8.7, 4.98, 9.37], [10.27, 6.7, 0.26], [10.39, 1.64, 3.09], [8.87, 1.45, 9.01], [6.25, 0.25, 7.62], [8.11, 4.64, 3.77], [5.88, 2.61, 5.31], [1.42, 9.69, 3.06], [0.53, 3.74, 10.03]], "Hf": [[2.73, 7.0, 1.13], [6.19, 2.96, 9.61], [5.55, 8.31, 0.0], [2.96, 10.36, 7.24], [5.63, 3.76, 2.18], [7.02, 0.82, 2.51], [6.42, 7.25, 2.8], [6.62, 5.13, 6.82], [4.65, 7.67, 6.23], [3.44, 3.71, 6.74], [8.17, 7.83, 7.72], [0.88, 0.78, 0.15], [10.09, 6.81, 3.24], [1.22, 7.89, 5.93]], "O": [[7.19, 9.47, 1.54], [1.32, 2.62, 3.71], [0.56, 8.45, 3.95], [1.39, 7.05, 9.97], [7.33, 9.53, 6.86], [3.91, 7.25, 9.87], [8.14, 6.45, 3.64], [9.83, 4.42, 3.44], [4.07, 2.59, 5.0], [2.36, 8.85, 1.83], [2.15, 4.23, 10.34], [0.93, 6.6, 7.43], [7.06, 4.67, 8.76], [0.32, 2.09, 9.04], [2.83, 0.28, 3.39], [1.5, 9.85, 6.12], [0.18, 2.6, 1.0], [7.75, 10.28, 4.35], [8.55, 5.93, 6.81], [5.54, 5.5, 3.32], [3.06, 7.32, 4.85], [7.33, 8.76, 9.44], [4.79, 10.22, 8.51], [7.25, 4.02, 5.22], [0.4, 0.24, 2.08], [2.66, 1.48, 0.59], [3.76, 2.96, 2.27], [6.61, 6.89, 0.87], [10.15, 4.44, 8.49], [3.15, 5.63, 2.51], [4.3, 2.23, 9.4], [5.36, 10.35, 3.34], [10.15, 0.73, 4.63], [4.64, 7.98, 2.03], [2.23, 10.37, 9.15], [9.07, 6.79, 9.29], [2.25, 1.99, 7.07], [0.33, 6.06, 5.04], [3.12, 5.21, 7.9], [9.46, 7.95, 1.26], [9.36, 0.04, 10.07], [6.34, 2.06, 1.01], [8.4, 2.97, 10.06], [4.48, 9.68, 5.99], [0.86, 6.37, 1.82], [0.23, 3.68, 6.17], [2.96, 8.08, 7.4], [6.25, 7.09, 7.43], [5.46, 3.4, 7.07], [9.63, 8.61, 6.4], [6.17, 1.06, 6.03], [4.59, 10.06, 0.67], [2.49, 4.58, 5.05], [8.75, 1.94, 2.51], [4.85, 5.6, 5.8], [6.23, 2.39, 3.58], [7.63, 4.27, 2.1], [5.95, 8.1, 4.69], [7.11, 1.33, 8.68], [9.7, 4.92, 0.44], [9.41, 1.19, 7.21], [4.99, 4.19, 0.33]], "Ti": [[9.05, 10.34, 5.73], [3.67, 5.71, 4.18]]}}, "density": {"method": "The volume that VASP's r²SCAN+rVV10 gave after the learned potential's quench.", "known_error": "It was 4% from the measured density (root mean square) in 45 oxide glasses and dense films.", "g_per_cm3": 5.99}, "thermal_conductivity": {"method": "Calculated by the harmonic theory of Allen and Feldman, in r²SCAN+rVV10 without spin, by our plane-wave PAW DFT code. That relaxed the cell's atoms again at its volume, to 0.003 eV/Å, and found its force constants by perturbation theory, at 500 eV and Γ. They were interpolated to 4×4×4 wavevectors, with the long-ranged forces of the Born charges. A mode's diffusivity sums its couplings to the others by the heat flux, and we gave that sum's delta function a Gaussian's standard deviation of 1.4 meV, which is four spacings of the lower half of the modes. The modes have Bose–Einstein statistics, and the structure is frozen at every temperature. Anharmonicity, the long free paths of sound waves, any electrons' heat and a film's interfaces are left out.", "known_error": "It usually reads low, and it failed its check on films. For about 55 bulk oxide glasses at room temperature, it gave a median 0.8 of the measured value, and 0.65 to 1.1 for eight in ten. About a quarter of those were measured as diffusivities, which we multiplied by our own heat capacities. For 19 oxide and nitride films the median was 0.8 too, but that range was 0.5 to 1.6, and it predicted the changes between one laboratory's films no better than assuming none. In–Zn and In–Ga–Zn oxides read 0.45 to 0.75, and no oxide of Hf or Zr could be checked. Other temperatures are nearly unchecked, and the cold values can be much lower still, as Si₃N₄'s was at 100 K.", "at_300_k_w_per_m_k": 0.902, "along_x_y_and_z_at_300_k_w_per_m_k": [0.926, 0.846, 0.934], "by_temperature_w_per_m_k": {"100 K": 0.373, "150 K": 0.557, "200 K": 0.705, "250 K": 0.818, "300 K": 0.902, "400 K": 1.01, "500 K": 1.07, "600 K": 1.11}}, "dielectric_response": {"method": "Perturbation theory in r²SCAN+rVV10 by our DFT code, on a shifted 2×2×2 mesh, with the ions' part from the harmonic modes at Γ. One soft mode can dominate that part in a cell.", "known_error": "These weren't themselves checked against measurements. In 356 oxide cells both constants were a median 2% above those of a method in VASP, whose static constant erred by about 25% against measured oxides. That one was 1.6 to 1.8 times too high for five of nine films with much La or Zr, and only 0.4 to 0.6 of the four highest measured constants, those of Nb₂O₅, SrTa₂O₆, LaLuO₃ and a bismuth borate.", "electronic_dielectric_constant": 3.58, "static_dielectric_constant": 15.0, "mean_born_charges_e": {"Al": 2.97, "Hf": 4.71, "O": -2.16, "Ti": 4.27}}, "run_times": ["r²SCAN+rVV10 relaxation, perturbation theory with a field and Allen–Feldman sums in our DFT code (98 atoms): 377 s on 16 vCPUs (AMD EPYC)."]}